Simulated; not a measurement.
{"formula": "InAl3P4", "space_group": "P-43m", "property": "a dopant's or impurity's charge states, levels and formation energy", "of": {"defect": "interstitial Mo"}, "series": ["Guests between the atoms in InAl3P4 (P-43m)", "Mo between the atoms in different crystals"], "results": {"r²SCAN": {"method": {"name": "r²SCAN supercell at one k-point, searched from several starting structures in PBEsol, corrected for its size, and set against HSE06's band edges, with the energies of the states that are stable or nearly so from a larger supercell of 96 atoms", "program": "VASP 6.6.1 for the supercells and the alignment of the band edges, and our DFT code for the host's permittivities, gap in HSE06 and competing phases, with our own scripts for the search, the relaxations and the size correction", "known_error": "As it's run here, against 10 measured levels of interstitials (all in Si or Ge), this method was 0.08 eV off on average, or 7% of the gap (18% at worst), where guessing mid-gap is 27% off. Any that it didn't find in the gap (2) count as at its edge. That passed our mark. As it's run here, against 33 measured levels of 4d and 5d metals on a site (21 in Si or Ge), this method was 0.18 eV off on average, or 14% of the gap (35% at worst), and mostly too high, where guessing mid-gap is 26% off. Any that it didn't find in the gap (5) count as at its edge. That passed our mark. The tests of the method as it's run here weren't blind: the calculation, and our rules for which values count, were refined after results on those cases had been seen, though nothing was fitted to them. Formation energies were checked only for 8 interstitial 3d metals in Si, and were 0.43 eV (16%) from measured ones on average, and mostly too low.", "formation_energies": "They are VASP's, all lowered by 0.04 eV, which is our DFT code's difference from it on single points at a charge of +1, each with its own elements. That is because VASP's PAW files here are lighter."}, "values": {"host_band_gap_in_HSE06_eV": 2.4, "stable_charges": [3, 2, 1, 0], "further_charges_may_be_stable": true, "transition_levels": [{"charges": "+3/+2", "above_valence_band_eV": 0.13, "below_conduction_band_eV": 2.27}, {"charges": "+2/+1", "above_valence_band_eV": 0.67, "below_conduction_band_eV": 1.73}, {"charges": "+1/0", "above_valence_band_eV": 1.26, "below_conduction_band_eV": 1.14}], "formation_energy_with_fermi_level_at_valence_band_top_eV": {"+4": 2.65, "+3": 1.77, "+2": 1.9, "+1": 2.57, "0": 3.83}, "formation_energy_with_fermi_level_in_mid_gap_eV": 3.77, "growth_for_these_energies": {"favours_the_defect": "most", "chemical_potentials_from_elements_at_0_K_eV": {"Mo": -0.66}, "in_equilibrium_with": ["the phases into which the crystal would decompose, in its place", "elemental In", "solid InP from the Materials Project", "solid MoP from the Materials Project"]}, "unpaired_electrons": {"+3": 3, "+2": 2, "+1": 1, "0": 0}, "capture_of_a_carrier": {"charge_before": 0, "captures": "hole", "zero_phonon_line_eV": 1.26, "relaxation_energy_eV": 0.18, "mean_phonon_energy_meV": 38, "huang_rhys_factor": 4.7, "classical_barrier_to_nonradiative_capture_eV": 1.64, "emission_peak_if_radiative_eV": 1.08, "emission_width_at_300_K_eV": 0.25}}, "bader_charges": {"method": "Bader's partition of r²SCAN's density in our DFT code, on VASP's structures and spins, in units of e. They are usually much smaller than formal charges.", "by_the_cell's_charge": {"+3": {"guest": 0.81, "nearest_neighbours": [{"element": "In", "count": 1, "mean_charge": 0.93, "in_the_perfect_crystal": 0.95}, {"element": "Al", "count": 3, "mean_charge": 2.2, "in_the_perfect_crystal": 2.2}, {"element": "P", "count": 6, "mean_charge": -1.75, "in_the_perfect_crystal": -1.89}]}, "+2": {"guest": 0.5, "nearest_neighbours": [{"element": "In", "count": 1, "mean_charge": 0.92, "in_the_perfect_crystal": 0.95}, {"element": "Al", "count": 3, "mean_charge": 2.21, "in_the_perfect_crystal": 2.2}, {"element": "P", "count": 6, "mean_charge": -1.79, "in_the_perfect_crystal": -1.89}]}, "+1": {"guest": 0.17, "nearest_neighbours": [{"element": "In", "count": 1, "mean_charge": 0.9, "in_the_perfect_crystal": 0.95}, {"element": "Al", "count": 3, "mean_charge": 2.22, "in_the_perfect_crystal": 2.2}, {"element": "P", "count": 6, "mean_charge": -1.82, "in_the_perfect_crystal": -1.89}]}, "0": {"guest": -0.1, "nearest_neighbours": [{"element": "In", "count": 1, "mean_charge": 0.86, "in_the_perfect_crystal": 0.95}, {"element": "Al", "count": 3, "mean_charge": 2.22, "in_the_perfect_crystal": 2.2}, {"element": "P", "count": 6, "mean_charge": -1.86, "in_the_perfect_crystal": -1.89}]}}}, "second_code": {"method": "Our DFT code repeated the stable states in r²SCAN as single points on VASP's structures and spins, with its own PAW files and its own energies of the elements. It then searched each for a lower electronic state, with the spin free and the atoms held. The structures, the band edges, any change in a larger supercell and any hydrogen-like estimate are taken from the first calculation, so those aren't checked.", "levels_above_valence_band": {"(+3/+2)": {"VASP_eV": 0.13, "dft_eV": 0.14, "difference_as_percent_of_the_gap": 0.2}, "(+2/+1)": {"VASP_eV": 0.67, "dft_eV": 0.67, "difference_as_percent_of_the_gap": 0.2}, "(+1/0)": {"VASP_eV": 1.26, "dft_eV": 1.27, "difference_as_percent_of_the_gap": 0.2}}, "formation_energy_from_the_elements_in_mid_gap": {"VASP_eV": 3.15, "dft_eV": 3.11, "difference_as_percent": -1.2}, "search_by_charge": {"+3": "It found no state more than 0.05 eV lower.", "+2": "It found no state more than 0.05 eV lower.", "+1": "It found no state more than 0.05 eV lower.", "0": "It found no state more than 0.05 eV lower."}}, "g0w0": {"method": "Our DFT code ran G₀W₀ from r²SCAN, without spin–orbit coupling, on the host's own cell, with a k-mesh of 3×3×3, and on the defect's closed shells, with the supercell's 48 sites and one k-point. A closed shell's quasiparticle gives the level with the atoms held, and our own code corrects that for the cell's size, taking its charge as a point. VASP's energy of the relaxation that follows is added where an electron leaves, and subtracted where one arrives. A level that takes several electrons at once is the mean of its steps. These levels weren't converged in the cell's size or checked against measurements, and a d or f level can depend strongly on the functional from which G₀W₀ starts.", "host's_gap_eV": 2.68, "levels": {"(+1/0)": {"r²SCAN's_level_as_percent_of_HSE06's_gap": 53, "G₀W₀'s_level_above_its_valence_band_eV": 1.36, "as_percent_of_its_gap": 51, "steps": [{"from_charge": 0, "to_charge": 1, "G₀W₀'s_level_with_the_atoms_held_eV": 1.22, "r²SCAN's_relaxation_energy_eV": 0.18, "change_in_a_larger_supercell_eV": -0.04}]}}}}, "HSE06": {"method": {"name": "HSE06 supercell at one k-point, with the atoms relaxed from where r²SCAN left them after a search in PBEsol, and corrected for its size, with r²SCAN's changes of energy in a larger supercell of 96 atoms", "program": "Our DFT code, after the semilocal runs in VASP 6.6.1, with our own scripts for the search, the relaxations and the size correction", "known_error": "As it's run here, against 9 measured levels of interstitials (all in Si or Ge), this method was 0.13 eV off on average, or 12% of the gap (28% at worst), where guessing mid-gap is 26% off. Any that it didn't find in the gap (2) count as at its edge. That missed our pass mark, since it lacked over a fifth of the levels. It gave no value for 1 more. As it's run here, against 33 measured levels of 4d and 5d metals on a site (21 in Si or Ge), this method was 0.12 eV off on average, or 10% of the gap (32% at worst), and mostly too high, where guessing mid-gap is 26% off. Any that it didn't find in the gap (6) count as at its edge. That passed our mark. The tests of the method as it's run here weren't blind: the calculation, and our rules for which values count, were refined after results on those cases had been seen, though nothing was fitted to them."}, "values": {"host_band_gap_eV": 2.4, "stable_charges": [3, 2, 1, 0], "further_charges_may_be_stable": true, "transition_levels": [{"charges": "+3/+2", "above_valence_band_eV": 0.04, "below_conduction_band_eV": 2.36}, {"charges": "+2/+1", "above_valence_band_eV": 0.63, "below_conduction_band_eV": 1.77}, {"charges": "+1/0", "above_valence_band_eV": 1.27, "below_conduction_band_eV": 1.13}], "capture_of_a_carrier": {"charge_before": 0, "captures": "hole", "zero_phonon_line_eV": 1.27, "relaxation_energy_eV": 0.17, "mean_phonon_energy_meV": 42, "huang_rhys_factor": 4.2, "classical_barrier_to_nonradiative_capture_eV": 1.72, "emission_peak_if_radiative_eV": 1.09, "emission_width_at_300_K_eV": 0.25}}}, "DD-RSH-CAM": {"method": {"name": "DD-RSH-CAM supercell at one k-point, with the atoms relaxed from where r²SCAN left them after a search in PBEsol, and corrected for its size, with r²SCAN's changes of energy in a larger supercell of 96 atoms", "program": "Our DFT code, after the semilocal runs in VASP 6.6.1, with our own scripts for the search, the relaxations and the size correction", "known_error": "As it's run here, against 9 measured levels of interstitials (all in Si or Ge), this method was 0.23 eV off on average, or 20% of the gap (54% at worst), and mostly too high, where guessing mid-gap is 26% off. Any that it didn't find in the gap (2) count as at its edge. That missed our pass mark, since it lacked over a fifth of the levels. It gave no value for 1 more. As it's run here, against 31 measured levels of 4d and 5d metals on a site (21 in Si or Ge), this method was 0.17 eV off on average, or 13% of the gap (32% at worst), and mostly too high, where guessing mid-gap is 25% off. Any that it didn't find in the gap (6) count as at its edge. That passed our mark. It gave no value for 2 more. The tests of the method as it's run here weren't blind: the calculation, and our rules for which values count, were refined after results on those cases had been seen, though nothing was fitted to them."}, "values": {"host_band_gap_eV": 2.55, "stable_charges": [3, 2, 1, 0], "further_charges_may_be_stable": true, "transition_levels": [{"charges": "+3/+2", "above_valence_band_eV": 0.21, "below_conduction_band_eV": 2.34}, {"charges": "+2/+1", "above_valence_band_eV": 0.77, "below_conduction_band_eV": 1.78}, {"charges": "+1/0", "above_valence_band_eV": 1.39, "below_conduction_band_eV": 1.16}], "capture_of_a_carrier": {"charge_before": 0, "captures": "hole", "zero_phonon_line_eV": 1.39, "relaxation_energy_eV": 0.17, "mean_phonon_energy_meV": 42, "huang_rhys_factor": 4.2, "classical_barrier_to_nonradiative_capture_eV": 2.13, "emission_peak_if_radiative_eV": 1.22, "emission_width_at_300_K_eV": 0.25}}}}, "agreement": "The functionals r²SCAN, HSE06 and DD-RSH-CAM agree that this defect can turn positive (a donor level), and that it is stable at a charge of +3, +2, +1 and 0. A level counts here however deep it is, and needn't dope the crystal. Further charges may be stable in each. Of the levels that can be compared, (+3/+2) differs most: r²SCAN, HSE06 and DD-RSH-CAM put it 5%, 2% and 8% of the way up their gaps, and differ by 6% of the gap. These results aren't independent: the hybrids start from r²SCAN's structures and spins, or from each other's, and try no other charge, and r²SCAN takes HSE06's band edges.", "formation_energy_from_the_elements_in_mid_gap": {"about": "The guest comes from its element at 0 K, and any atom that it replaces returns to its own, so no compound limits their chemical potentials. The Fermi level is in the middle of HSE06's gap, and each method has its own lowest charge there. The elements have r²SCAN's structures and magnetic orders in each method, but for weak moments and moves worth under 0.05 eV, and any change that r²SCAN found in a larger supercell is added in each. Unless it's noted otherwise, the r²SCAN and rev-vdW-DF2 values are VASP's, shifted by our DFT code's difference from it on single points in r²SCAN. The HSE06 value comes from the same code and supercells as its levels, with no dispersion forces. The rev-vdW-DF2 value comes from single points in VASP on r²SCAN's structures and spins, at each charge within 0.5 eV of the lowest in r²SCAN. HSE06's and rev-vdW-DF2's formation energies haven't been checked against measurements. The charge in mid-gap is +1 in r²SCAN, +1 in HSE06, 0 in rev-vdW-DF2. HSE06's value rests on elemental Mo, and a hybrid is poorly suited to a metal with partly filled d bands.", "r²SCAN": {"program": "VASP, shifted towards our DFT code", "charge": 1, "energy_eV": 3.11}, "HSE06": {"program": "our DFT code", "charge": 1, "energy_eV": 2.96, "by_charge_with_fermi_level_at_valence_band_top_eV": {"+3": 1.08, "+2": 1.13, "+1": 1.76, "0": 3.03}}, "rev-vdW-DF2": {"program": "VASP, shifted towards our DFT code", "charge": 0, "energy_eV": 3.18}, "agreement": {"on_the_sign": "they agree", "spread_eV": 0.22, "spread_as_percent_of_the_mean_size": 7}}, "explaining_quantities": {"about": "These are for the first supercell, and the charges that came out stable, except those whose energy is only an estimate. Each functional relaxes from the last one's structure, and stops once it's predicted to gain under 8 meV more (16 in r²SCAN, after its first step), so distances may be a few hundredths of an Å off its own minimum, or still the last one's. One k-point can split bonds that should be equal, by as much as 6% for a soft centre in a narrow gap, and so a splitting of that size doesn't show a real distortion. A guest's move off its site may be false too. Orbitals are Kohn–Sham ones at the supercell's one k-point, which misses the band edges, and count from that functional's own valence-band top with no correction for the cell's charge, so they aren't transition levels. The nearest atoms needn't all be bonded.", "host_band_edges_on_r²SCAN's_structure_with_the_mean_potentials_aligned": {"r²SCAN": {"valence_band_top_eV": 0.0, "conduction_band_bottom_eV": 2.06}, "HSE06": {"valence_band_top_eV": -0.28, "conduction_band_bottom_eV": 2.12}}, "host_static_permittivity_in_r²SCAN_principal_values": [10.2, 10.2, 10.2], "r²SCAN": {"moments_and_shares": "within VASP's atomic spheres", "by_charge": {"+3": {"nearest_atoms_Å": {"Al": [2.64, 2.66, 2.66], "P": [2.65, 2.66, 2.66, 2.77, 2.77, 2.78], "In": [2.79]}, "largest_move_of_a_host_atom_Å": 0.35, "the_cell's_moment_μB": 3, "moment_on_the_guest_μB": 2.15, "highest_filled_orbital": {"eV": -0.45, "percent_on_the_guest": 34}, "lowest_empty_orbital": {"eV": 0.74, "percent_on_the_guest": 77}}, "+2": {"nearest_atoms_Å": {"Al": [2.56, 2.62, 2.64], "P": [2.65, 2.67, 2.71, 2.75, 2.79, 2.84], "In": [2.76]}, "largest_move_of_a_host_atom_Å": 0.32, "the_cell's_moment_μB": 2, "moment_on_the_guest_μB": 1.42, "highest_filled_orbital": {"eV": 0.41, "percent_on_the_guest": 75}, "lowest_empty_orbital": {"eV": 0.99, "percent_on_the_guest": 77}}, "+1": {"nearest_atoms_Å": {"Al": [2.53, 2.57, 2.57], "P": [2.68, 2.69, 2.71, 2.78, 2.78, 2.85], "In": [2.74]}, "largest_move_of_a_host_atom_Å": 0.29, "the_cell's_moment_μB": 1, "moment_on_the_guest_μB": 0.71, "highest_filled_orbital": {"eV": 0.67, "percent_on_the_guest": 75}, "lowest_empty_orbital": {"eV": 1.33, "percent_on_the_guest": 75}}, "0": {"nearest_atoms_Å": {"Al": [2.51, 2.52, 2.53], "In": [2.69], "P": [2.69, 2.69, 2.69, 2.83, 2.84, 2.84]}, "largest_move_of_a_host_atom_Å": 0.24, "the_cell's_moment_μB": 0, "highest_filled_orbital": {"eV": 1.02, "percent_on_the_guest": 73}, "lowest_empty_orbital": {"eV": 2.5, "percent_on_the_guest": 21}}}}, "HSE06": {"moments_and_shares": "Hirshfeld's and Voronoi's, in our DFT code", "by_charge": {"+3": {"nearest_atoms_Å": {"P": [2.64, 2.64, 2.65, 2.75, 2.75, 2.76], "Al": [2.66, 2.68, 2.68], "In": [2.8]}, "largest_move_of_a_host_atom_Å": 0.35, "the_cell's_moment_μB": 3, "moment_on_the_guest_μB": 2.14, "highest_filled_orbital": {"eV": -0.52, "percent_on_the_guest": 8}, "lowest_empty_orbital": {"eV": 1.29, "percent_on_the_guest": 48}}, "+2": {"nearest_atoms_Å": {"Al": [2.56, 2.63, 2.66], "P": [2.63, 2.65, 2.7, 2.73, 2.77, 2.81], "In": [2.77]}, "largest_move_of_a_host_atom_Å": 0.32, "the_cell's_moment_μB": 2, "moment_on_the_guest_μB": 1.41, "highest_filled_orbital": {"eV": 0.26, "percent_on_the_guest": 49}, "lowest_empty_orbital": {"eV": 1.58, "percent_on_the_guest": 45}}, "+1": {"nearest_atoms_Å": {"Al": [2.54, 2.58, 2.58], "P": [2.67, 2.68, 2.7, 2.75, 2.75, 2.82], "In": [2.76]}, "largest_move_of_a_host_atom_Å": 0.31, "the_cell's_moment_μB": 1, "moment_on_the_guest_μB": 0.69, "highest_filled_orbital": {"eV": 0.58, "percent_on_the_guest": 48}, "lowest_empty_orbital": {"eV": 1.95, "percent_on_the_guest": 44}}, "0": {"nearest_atoms_Å": {"Al": [2.52, 2.53, 2.53], "P": [2.68, 2.68, 2.68, 2.81, 2.82, 2.82], "In": [2.7]}, "largest_move_of_a_host_atom_Å": 0.25, "the_cell's_moment_μB": 0, "highest_filled_orbital": {"eV": 0.96, "percent_on_the_guest": 46}, "lowest_empty_orbital": {"eV": 2.86, "percent_on_the_guest": 3}}}}, "DD-RSH-CAM": {"moments_and_shares": "Hirshfeld's and Voronoi's, in our DFT code", "by_charge": {"+3": {"nearest_atoms_Å": {"P": [2.64, 2.64, 2.65, 2.75, 2.75, 2.76], "Al": [2.66, 2.68, 2.68], "In": [2.8]}, "largest_move_of_a_host_atom_Å": 0.36, "the_cell's_moment_μB": 3, "moment_on_the_guest_μB": 2.23, "highest_filled_orbital": {"eV": -0.55, "percent_on_the_guest": 4}, "lowest_empty_orbital": {"eV": 1.61, "percent_on_the_guest": 45}}, "+2": {"nearest_atoms_Å": {"Al": [2.56, 2.64, 2.66], "P": [2.63, 2.65, 2.69, 2.74, 2.77, 2.81], "In": [2.78]}, "largest_move_of_a_host_atom_Å": 0.33, "the_cell's_moment_μB": 2, "moment_on_the_guest_μB": 1.46, "highest_filled_orbital": {"eV": 0.22, "percent_on_the_guest": 48}, "lowest_empty_orbital": {"eV": 1.86, "percent_on_the_guest": 42}}, "+1": {"nearest_atoms_Å": {"Al": [2.53, 2.58, 2.58], "P": [2.67, 2.67, 2.7, 2.75, 2.75, 2.82], "In": [2.77]}, "largest_move_of_a_host_atom_Å": 0.32, "the_cell's_moment_μB": 1, "moment_on_the_guest_μB": 0.73, "highest_filled_orbital": {"eV": 0.54, "percent_on_the_guest": 47}, "lowest_empty_orbital": {"eV": 2.22, "percent_on_the_guest": 42}}, "0": {"nearest_atoms_Å": {"Al": [2.52, 2.53, 2.53], "P": [2.68, 2.68, 2.68, 2.81, 2.82, 2.82], "In": [2.71]}, "largest_move_of_a_host_atom_Å": 0.26, "the_cell's_moment_μB": 0, "highest_filled_orbital": {"eV": 0.89, "percent_on_the_guest": 46}, "lowest_empty_orbital": {"eV": 3.02, "percent_on_the_guest": 3}}}}}, "structure": {"host": {"relaxed_in": "r²SCAN", "relaxed_by": "our DFT code", "cell": {"a": 5.579}, "sites": [["In", "1a", 0, 0, 0], ["Al", "3c", 0, 0.5, 0.5], ["P", "4e", 0.261, 0.261, 0.261]], "starting_structure": "an ordered model of a disordered alloy, made by putting other elements into a structure from the Materials Project or the Crystallography Open Database and relaxing it with the learned potential PET-OMat"}, "defect_in_r²SCAN": {"supercell_vectors_Å": [[-5.579, -5.579, 5.579], [-5.579, 5.579, 5.579], [-5.579, 0.0, -11.159]], "the_16_nearest_atoms_from_the_guest_by_charge_Å": {"+3": [["Al", -1.5, -1.55, 1.52], ["P", -2.65, 0.01, 0.03], ["P", -0.03, 2.66, 0.04], ["Al", -1.53, 1.52, -1.55], ["Al", 1.56, 1.52, 1.53], ["P", 0.01, 0.01, 2.66], ["P", -0.08, 0.03, -2.77], ["P", 2.77, 0.02, 0.06], ["P", -0.04, -2.78, 0.04], ["In", 1.6, -1.61, -1.61], ["P", -2.59, 2.6, 2.58], ["Al", -1.35, 1.35, 4.17], ["Al", -4.19, 1.35, 1.35], ["Al", -1.36, 4.2, 1.35], ["Al", 1.4, 1.35, -4.19], ["Al", -1.41, -4.17, -1.42]], "+2": [["Al", -1.41, -1.52, 1.49], ["Al", 1.5, 1.51, 1.54], ["Al", -1.49, 1.52, -1.55], ["P", -2.64, 0.03, 0.01], ["P", -0.03, 2.66, 0.02], ["P", 0.0, 0.04, 2.71], ["P", 2.75, 0.04, 0.05], ["In", 1.56, -1.63, -1.6], ["P", -0.06, 0.04, -2.79], ["P", -0.04, -2.84, 0.03], ["P", -2.6, 2.61, 2.6], ["Al", -4.16, 1.35, 1.34], ["Al", -1.35, 4.18, 1.35], ["Al", -1.35, 1.36, 4.18], ["Al", 4.16, -1.42, 1.39], ["Al", 4.18, 1.36, -1.4]], "+1": [["Al", -1.43, -1.51, 1.44], ["Al", -1.47, 1.51, -1.47], ["Al", 1.48, 1.51, 1.46], ["P", -2.68, 0.03, 0.02], ["P", 0.0, 0.04, 2.69], ["P", -0.03, 2.71, 0.03], ["In", 1.56, -1.62, -1.56], ["P", -0.07, 0.03, -2.78], ["P", 2.78, 0.04, 0.04], ["P", -0.04, -2.85, 0.04], ["P", -2.61, 2.62, 2.61], ["Al", -1.34, 1.36, 4.16], ["Al", -4.17, 1.36, 1.34], ["Al", 1.39, 1.36, -4.17], ["Al", -1.35, 4.19, 1.34], ["Al", 4.16, -1.42, 1.37]], "0": [["Al", -1.44, -1.47, 1.45], ["Al", -1.45, 1.45, -1.48], ["Al", 1.48, 1.45, 1.44], ["In", 1.55, -1.54, -1.56], ["P", -2.69, 0.04, 0.04], ["P", -0.04, 2.69, 0.04], ["P", -0.02, 0.04, 2.69], ["P", -0.05, -2.83, 0.05], ["P", 2.84, 0.05, 0.05], ["P", -0.07, 0.05, -2.84], ["P", -2.63, 2.65, 2.63], ["Al", -1.35, 1.35, 4.15], ["Al", -4.16, 1.35, 1.35], ["Al", -1.34, 4.18, 1.34], ["In", -4.13, -1.43, -1.42], ["In", 1.43, -1.43, 4.14]]}}}, "notes": {"on all the methods": ["Charges from +6 to 0 were calculated, in a supercell of 48 atoms whose images lie 9.7 Å apart. There, at one mean-value k-point, away from Γ, VASP relaxed 151 defect structures with PBEsol, and then, with r²SCAN, the best at each charge that the defect held. A relaxation stops, often at its first step in the second functional, once it is predicted to gain under 4 meV more in the first or 8 meV in the second (16 after its first step), and that gain is counted. One that runs out of steps may have up to 50 meV left. The size correction (after Kumagai and Oba) uses a static permittivity of 10.2. Of the structures in PBEsol, 96 began from random places, at charges of +3, +2, +1 and 0. An earlier best structure at each such charge was also relaxed further in PBEsol, towards a tolerance of 0.2 meV. Where PBEsol left other forms near the best there, the lowest few were relaxed in r²SCAN too. Last, five in PBEsol began from the best structure of a nearby charge. That stage found no clearly lower state that is counted.", "Only its likeliest places and some random ones were calculated, so a lower one may have been missed.", "A guest that takes a host atom's site, and leaves that atom between the others, can count as this defect too, but the search often misses such forms. The values aren't compared with those of the two as separate defects, which may cost less.", "Only the nearest neighbours are listed, so longer bonds may be left out.", "Every value leaves out spin–orbit coupling, which in r²SCAN narrows the host's gap by 0.04 eV (2%).", "The host was relaxed with its symmetry kept. On a coarser k-mesh that both codes took, VASP's gap with the supercell's PAW files differs from our DFT code's in HSE06 by +0.001 eV (+0.1%), and in DD-RSH-CAM by +0.004 eV (+0.1%).", "DD-RSH-CAM's share of exact exchange comes from the electronic permittivity in r²SCAN, and wasn't made self-consistent. Fitted to the screening in the random-phase approximation on r²SCAN's bands, its inverse range is 1.23 Å⁻¹.", "The search can still miss a lower structure. In 91 settled defects of a random sample, twelve further random starting structures at each charge that they held lowered the least energy at some Fermi level by over 0.1 eV in 11, in r²SCAN's first supercell. The median of those falls was 0.4 eV (17% of the gap), and the largest 1.9 eV. Counting unstable charges too, 27 of 424 states fell by over 0.1 eV. This record's search had one more round than was tested there, and how often that still misses a structure wasn't measured.", "To scale any error here, 0.1 eV is 4.2% of this crystal's gap in HSE06. The tests and other runs of ours that the methods' notes cite mostly used earlier builds of the programs."], "on r²SCAN": ["Aligned by the mean electrostatic potential, HSE06's valence-band top lies 0.28 eV below r²SCAN's, and its conduction-band bottom 0.06 eV above r²SCAN's, whose gap is 2.06 eV with the supercell's settings. Unless it is said below, a deep level stays put while those edges move, so its depth changes by that edge's shift.", "With r²SCAN, VASP also relaxed the states that are stable or nearly so in a larger supercell, of 96 atoms whose images lie 13.7 Å apart, and corrected them likewise. That changed their energies by +0.08 eV at +3, +0.09 eV at +2, +0.09 eV at +1 and +0.05 eV at 0. The results include those changes, while the structures and the relaxation that follows a capture are the first cell's. Any other charge takes the change of the nearest one that was repeated. Counting from the valence-band top, the first cell alone gave (+3/+2) at 0.12 eV; (+2/+1) at 0.67 eV; (+1/0) at 1.30 eV.", "At a charge of +3, with three unpaired electrons and 88% of the atoms' spin on one Mo, it has 3 Al at 2.65 Å, 6 P at 2.65 to 2.78 Å and 1 In at 2.79 Å. At a charge of +2, with two unpaired electrons and 87% of the atoms' spin on one Mo, it has 3 Al at 2.56 to 2.64 Å, 6 P at 2.65 to 2.84 Å and 1 In at 2.76 Å. At a charge of +1, with one unpaired electron and 85% of the atoms' spin on one Mo, it has 3 Al at 2.53 to 2.57 Å, 6 P at 2.68 to 2.85 Å and 1 In at 2.74 Å. At a charge of 0, it has 3 Al at 2.52 Å, 1 In at 2.69 Å and 6 P at 2.69 to 2.84 Å.", "These energies put the crystal 12 meV per atom above its competing phases of other formulas, which is within the functional's error, so it is taken as level with them, which narrows the chemical potentials' range or fixes them. From its element at 0 K, whatever else that would form, it costs 0.66 eV less.", "At a charge of 0 the defect can capture a hole from the valence-band top, which frees 1.26 eV. The atoms then move, by 1.4 amu^½ Å in mass-weighted distance, and give 0.18 eV to phonons, so the emission peaks at 1.08 eV. Of that relaxation, 0.06 eV is the correction for the cell's size, mostly for the ions' polarisation beyond it. The motion and its forces are only those within the cell. By the forces that set off that motion, the phonons' mean energy is 38 meV, and so the Huang–Rhys factor is 4.7. That makes the band 0.19 eV wide at half its height in the cold, and 0.25 eV at 300 K. The two states' parabolas cross 1.6 eV up, which is the classical barrier to capture without light. Any error in HSE06's gap passes into these energies. Stiff modes rule the phonons' mean energy, so the Huang–Rhys factor is a lower bound. This isn't the light of a transition within Mo's own d or f shells, which wasn't calculated. In our tests of an earlier version of this method in GaN, emission peaks were 0.15 to 0.9 eV too low, or 4 to 26% of its gap.", "Where Mo has a partly filled d or f shell, its levels are less sure, since r²SCAN misplaces such a shell. No run was made at a negative charge, since the search stops where PBEsol shows no level of the defect's own for more electrons, so such a state isn't ruled out. That near the valence-band top, and at so high a charge, (+3/+2) may not lie in the gap at all, given the error of the correction for the cell's size.", "With the Fermi level at the valence-band top, the formation energy is 4.53 eV at a charge of +6 and 3.42 eV at +5. By these runs those charges are never stable, and in a larger cell the defect may not keep them.", "At a charge of +4, where it isn't stable, the last carriers may be the band's own, which only so small a cell holds near the defect. The size correction reaches 3.5 eV in the first supercell, so the energy at a charge of +4 and +3 is less sure. The level (+3/+2) lies inside r²SCAN's own valence band, and would leave the gap if it moved with that edge to HSE06's. HSE06 often makes so wide a gap too narrow, by a few tenths of an eV or, in the widest, by over 2 eV, so levels may lie further from one edge or both than is given, and one just inside the true gap may be missed. The edges' error also passes into the formation energies of charged states, and of those with a shallow or localised carrier.", "The chemical potentials rest on energies at 0 K in r²SCAN, by our DFT code, of the elements, the host and any competing phases, each relaxed within its symmetry and searched for lower magnetic states in small cells. Those phases were picked from lists of known and predicted crystals by earlier calculations and learned potentials' estimates, so one may have been missed. Unmeasured cells that seem to be only the host with a little of the guest weren't counted."], "on HSE06": ["Our DFT code then relaxed the perfect cell and seven of the defect's structures in HSE06, on the same lattice. The perfect cell's atoms moved by up to 0.01 Å, which gained 0.00 eV, and the defect's structures were given the same moves beforehand. The valence-band top and the gap of 2.40 eV are HSE06's by our DFT code for the crystal's own cell, whose atoms were relaxed likewise, but on a k-mesh and with its symmetry kept. That hardly changed the gap.", "At each structure's end our DFT code searched for a lower electronic state, with the net spin free. The atoms were held in that search, so it can miss a state that is lower only once they have moved. For the states that count it found none more than 0.03 eV lower.", "With r²SCAN, VASP also relaxed the states that are stable or nearly so in a larger supercell, of 96 atoms whose images lie 13.7 Å apart, and corrected them likewise. That changed their energies by +0.08 eV at +3, +0.09 eV at +2, +0.09 eV at +1 and +0.05 eV at 0. HSE06 wasn't run in that cell, and its energies at those charges are given the same changes. Any other charge takes the change of the nearest one that was repeated.", "As the Fermi level rises through the gap, the defect's charge goes from +3 to +2, then +1, then 0. (+3/+2) lies 0.04 eV above the valence-band top and 2.36 eV below the conduction-band bottom. (+2/+1) lies 0.63 eV above the valence-band top and 1.77 eV below the conduction-band bottom. (+1/0) lies 1.27 eV above the valence-band top and 1.13 eV below the conduction-band bottom. No negative state was found to be stable in the gap.", "Counting from the valence-band top, the study from r²SCAN's energies, in the same gap, has (+3/+2) at 0.13 eV; (+2/+1) at 0.67 eV; (+1/0) at 1.26 eV.", "At a charge of +3, with three unpaired electrons and 71% of the atoms' spin on one Mo, it has 6 P at 2.64 to 2.76 Å, 3 Al at 2.67 Å and 1 In at 2.80 Å. At a charge of +2, with two unpaired electrons and 70% of the atoms' spin on one Mo, it has 3 Al at 2.56 to 2.66 Å, 6 P at 2.63 to 2.81 Å and 1 In at 2.77 Å. At a charge of +1, with one unpaired electron and 69% of the atoms' spin on one Mo, it has 3 Al at 2.54 to 2.58 Å, 6 P at 2.67 to 2.82 Å and 1 In at 2.76 Å. At a charge of 0, it has 3 Al at 2.53 Å, 6 P at 2.68 to 2.82 Å and 1 In at 2.70 Å.", "The defect's own relaxation in HSE06 gained 0.03 eV at +6, 0.02 eV at +5, 0.01 eV at +4, 0.02 eV at +3, 0.02 eV at +2, 0.01 eV at +1 and 0.01 eV at 0.", "At a charge of 0 the defect can capture a hole from the valence-band top, which frees 1.27 eV. The atoms then move, by 1.5 amu^½ Å in mass-weighted distance, and give 0.17 eV to phonons, so the emission peaks at 1.09 eV. Of that relaxation, 0.05 eV is the correction for the cell's size, mostly for the ions' polarisation beyond it. The motion and its forces are only those within the cell. By the forces that set off that motion, the phonons' mean energy is 42 meV, and so the Huang–Rhys factor is 4.2. That makes the band 0.20 eV wide at half its height in the cold, and 0.25 eV at 300 K. The two states' parabolas cross 1.7 eV up, which is the classical barrier to capture without light. Any error in HSE06's gap passes into these energies. Stiff modes rule the phonons' mean energy, so the Huang–Rhys factor is a lower bound. This isn't the light of a transition within Mo's own d or f shells, which wasn't calculated. This hybrid's light, as it's calculated here, wasn't checked against measurement.", "Where Mo has a partly filled d or f shell, its levels are less sure, since its starting structures and spins come from semilocal functionals, and a hybrid too can misplace such a shell. No run was made at a negative charge, since the search stops where PBEsol shows no level of the defect's own for more electrons, so such a state isn't ruled out. That near the valence-band top, and at so high a charge, (+3/+2) may not lie in the gap at all, given the error of the correction for the cell's size.", "HSE06 often makes so wide a gap too narrow, by a few tenths of an eV or, in the widest, by over 2 eV, so levels may lie further from one edge or both than is given, and one just inside the true gap may be missed."], "on DD-RSH-CAM": ["Our DFT code then relaxed the perfect cell and seven of the defect's structures in DD-RSH-CAM, on the same lattice. The perfect cell's atoms hardly moved. The valence-band top and the gap of 2.55 eV are DD-RSH-CAM's by our DFT code for the crystal's own cell, whose atoms were relaxed likewise, but on a k-mesh and with its symmetry kept. That hardly changed the gap. DD-RSH-CAM's share of exact exchange falls from 100% at short range to 13% at long range, which is the inverse of the crystal's electronic permittivity, and is half way between at 0.4 Å.", "At each structure's end our DFT code searched for a lower electronic state, with the net spin free. The atoms were held in that search, so it can miss a state that is lower only once they have moved. For the states that count it found none more than 0.03 eV lower.", "With r²SCAN, VASP also relaxed the states that are stable or nearly so in a larger supercell, of 96 atoms whose images lie 13.7 Å apart, and corrected them likewise. That changed their energies by +0.08 eV at +3, +0.09 eV at +2, +0.09 eV at +1 and +0.05 eV at 0. DD-RSH-CAM wasn't run in that cell, and its energies at those charges are given the same changes. Any other charge takes the change of the nearest one that was repeated.", "As the Fermi level rises through the gap, the defect's charge goes from +3 to +2, then +1, then 0. (+3/+2) lies 0.21 eV above the valence-band top and 2.34 eV below the conduction-band bottom. (+2/+1) lies 0.77 eV above the valence-band top and 1.78 eV below the conduction-band bottom. (+1/0) lies 1.39 eV above the valence-band top and 1.16 eV below the conduction-band bottom. No negative state was found to be stable in the gap.", "Counting from the valence-band top, the study from r²SCAN's energies, in HSE06's gap of 2.4 eV, has (+3/+2) at 0.13 eV; (+2/+1) at 0.67 eV; (+1/0) at 1.26 eV. That puts (+3/+2) 2.27 eV, (+2/+1) 1.73 eV and (+1/0) 1.14 eV below HSE06's conduction-band bottom.", "At a charge of +3, with three unpaired electrons and 74% of the atoms' spin on one Mo, it has 6 P at 2.64 to 2.76 Å, 3 Al at 2.68 Å and 1 In at 2.80 Å. At a charge of +2, with two unpaired electrons and 73% of the atoms' spin on one Mo, it has 3 Al at 2.56 to 2.66 Å, 6 P at 2.63 to 2.81 Å and 1 In at 2.78 Å. At a charge of +1, with one unpaired electron and 72% of the atoms' spin on one Mo, it has 3 Al at 2.53 to 2.58 Å, 6 P at 2.67 to 2.82 Å and 1 In at 2.77 Å. At a charge of 0, it has 3 Al at 2.52 Å, 6 P at 2.68 to 2.82 Å and 1 In at 2.71 Å.", "The defect's own relaxation in DD-RSH-CAM gained 0.03 eV at +6, 0.02 eV at +5, 0.01 eV at +4, 0.02 eV at +3, 0.02 eV at +2, 0.02 eV at +1 and 0.01 eV at 0.", "At a charge of 0 the defect can capture a hole from the valence-band top, which frees 1.39 eV. The atoms then move, by 1.5 amu^½ Å in mass-weighted distance, and give 0.17 eV to phonons, so the emission peaks at 1.22 eV. Of that relaxation, 0.05 eV is the correction for the cell's size, mostly for the ions' polarisation beyond it. The motion and its forces are only those within the cell. By the forces that set off that motion, the phonons' mean energy is 42 meV, and so the Huang–Rhys factor is 4.2. That makes the band 0.20 eV wide at half its height in the cold, and 0.25 eV at 300 K. The two states' parabolas cross 2.1 eV up, which is the classical barrier to capture without light. Any error in DD-RSH-CAM's gap passes into these energies. Stiff modes rule the phonons' mean energy, so the Huang–Rhys factor is a lower bound. This isn't the light of a transition within Mo's own d or f shells, which wasn't calculated. This hybrid's light, as it's calculated here, wasn't checked against measurement.", "Where Mo has a partly filled d or f shell, its levels are less sure, since its starting structures and spins come from semilocal functionals, and a hybrid too can misplace such a shell. No run was made at a negative charge, since the search stops where PBEsol shows no level of the defect's own for more electrons, so such a state isn't ruled out. That near the valence-band top, and at so high a charge, (+3/+2) may not lie in the gap at all, given the error of the correction for the cell's size."]}, "run_times": ["HSE06 single point, with a search for lower states, in our DFT code, 2 runs (48 to 49 atoms): 54 to 591 s each on 8 vCPUs (AMD EPYC, Intel Xeon).", "HSE06 relaxation, with a search for lower states, in our DFT code, 8 runs (48 to 49 atoms): 34 to 933 s each on 8 vCPUs (AMD EPYC, Intel Xeon).", "HSE06 band edges of the host in our DFT code, 2 runs (8 atoms): 5 to 9 s each on 16 vCPUs (AMD EPYC).", "HSE06 relaxation of the host's own cell in our DFT code (8 atoms): 13 s on 8 vCPUs (AMD EPYC).", "DD-RSH-CAM single point, with a search for lower states, in our DFT code, 2 runs (48 to 49 atoms): 67 to 332 s each on 8 vCPUs (AMD EPYC, Intel Xeon).", "DD-RSH-CAM relaxation, with a search for lower states, in our DFT code, 8 runs (48 to 49 atoms): 33 to 1,670 s each on 8 vCPUs (AMD EPYC, Intel Xeon).", "DD-RSH-CAM band edges of the host in our DFT code, 2 runs (8 atoms): 6 to 10 s each on 16 vCPUs (AMD EPYC).", "DD-RSH-CAM relaxation of the host's own cell in our DFT code (8 atoms): 36 s on 8 vCPUs (Intel Xeon).", "HSE06 single point of a reference in our DFT code (1 atoms): 11 s on 8 vCPUs (AMD EPYC).", "r²SCAN single point, with a search for lower states, in our DFT code, 5 runs (48 to 49 atoms): 23 to 60 s each on 8 vCPUs (AMD EPYC, Intel Xeon).", "r²SCAN single point of a reference in our DFT code (1 atoms): 4 s on 8 vCPUs (AMD EPYC).", "G₀W₀ of the host in our DFT code (8 atoms): 9 s on 16 vCPUs (Intel Xeon).", "G₀W₀ of a doped supercell in our DFT code (49 atoms): 32 s on 16 vCPUs (AMD EPYC)."]}